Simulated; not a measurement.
{"formula": "Zn8TeSe7", "space_group": "F-43m", "property": "effective masses", "method": {"name": "r²SCAN without spin–orbit coupling or phonons, as the bare bands' conductivity masses, averaged over each edge's carriers at 300 K", "program": "The DFT code and BoltzTraP2 26.3.1", "known_error": "In our tests against HSE06 with spin–orbit coupling, r²SCAN's mean masses were 8% off for the electrons of 12 semiconductors and 13% off for the holes of nine, which were mostly too light."}, "notes": ["The distance to the next band is the least at one k-point, among the states within 0.1 eV of the edge.", "Spin–orbit coupling on its heavy atoms can change the masses markedly.", "Spin–orbit coupling splits a degenerate valence top, and in our tests on nine cubic crystals made the holes' density-of-states mass 1.8 times lighter.", "The calculated cell is nearly 8 copies of a smaller one. That folds the bands, so the next band can be the same one, brought from another wavevector.", "The remaining notes are on the crystal's structure and ground state.", "The gap in r²SCAN is typically 20 to 30% too narrow, by our tests.", "With spin–orbit coupling a gap in r²SCAN is usually too narrow, so it needn't be nearer the real one than the gap without."], "values": {"electron_mass_mₑ": 0.13, "electron_density_of_states_mass_mₑ": 0.13, "effective_density_of_conduction_states_at_300_K_per_cm3": 1.2e+18, "distance_to_the_next_conduction_band_eV": 1.01, "hole_mass_mₑ": 0.64, "hole_density_of_states_mass_mₑ": 1.8, "effective_density_of_valence_states_at_300_K_per_cm3": 6.1e+19, "distance_to_the_next_valence_band_eV": 0.0}, "structure": {"cell": {"a": 11.449}, "sites": [["Zn", "16e", 0.1299, 0.1299, 0.1299], ["Zn", "16e", 0.6247, 0.6247, 0.6247], ["Te", "4a", 0, 0, 0], ["Se", "4b", 0.5, 0.5, 0.5], ["Se", "24g", 0.5005, 0.25, 0.25]], "relaxed_in": "r²SCAN", "starting_structure": "an ordered model of a disordered alloy, made by putting other elements into a structure from the Materials Project or the Crystallography Open Database and relaxing it with the learned potential PET-OMat"}, "ground_state": {"method": "r²SCAN", "program": "dft", "energy_above_hull_meV_per_atom": 13, "magnetic_order": "none"}, "notes_on_the_results": {"notes": ["Three bands meet at the valence top."]}, "run_times": {"this_property": ["r²SCAN single point with band energies (16 atoms, 3×3×3 k-mesh, bands at 10 k-points): 18 s on 4 vCPUs (AMD EPYC).", "r²SCAN single point with band energies, 5 runs (16 atoms, 3×3×3 k-mesh): from 15 s (bands at 49 k-points) to 51 s (bands at 320 k-points) on 16 vCPUs (AMD EPYC), summing to 2.7 min.", "BoltzTraP2, band interpolation and Boltzmann transport (16 atoms, 4 bands, 284 irreducible k-points): 6 s on 4 vCPUs (Intel Xeon).", "Together these used 44 vCPU-minutes."]}}